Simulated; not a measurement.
{"material": "amorphous Ge₂₀As₇Te₄₄Se₂₉", "family": "selector and phase-change alloys", "design": {"base": "Te", "second": "Ge", "second_percent": 20, "third": "Se", "third_percent": 29, "fourth": "As", "fourth_percent": 7}, "nominal_atomic_percent": {"As": 7.0, "Ge": 20.0, "Se": 29.0, "Te": 44.0}, "method": "One cell of this glass, which learned potentials quenched from the melt and DFT then relaxed. One cell's values scatter about the glass's. The melts were cooled under a load, which was chosen to bring six trial glasses near their measured densities. So fast a quench leaves more disorder than a real glass has, and the composition may really crystallise or unmix. VASP then calculated the cells in r²SCAN+rVV10 at one k-point, without spin. A cell counts as relaxed if no force is over 0.15 eV/Å. A learned potential proposes how the ions follow a strain or a field, and directions in which it slides are pinned. That can leave one cell's modulus a fifth too high. The moduli are Voigt's averages, an upper bound. Neighbours are counted within 0.4 Å of the sum of their covalent radii but not across four-membered rings, and their means are over the atoms. The mean bond length averages each kind of bond's median. The formation energy is from the elements' crystals and molecules, whose runs had their own cutoff and k-meshes, with no correction. The electrons' responses are plain r²SCAN's. The spectrum is of independent electrons on a finer mesh, with the empty bands raised by HSE06's shift. Tauc's line is fitted where α is 100,000 to 400,000 per cm. The index is at 1550 nm, from that spectrum alone. The index leaves out the defects' absorption, below the Tauc gap or under 0.25 eV in r²SCAN. A nearly gapless cell's index can be a fifth from the others'.", "check_against_measurements": {"summary": "Against measurements on chalcogenide films and glasses, this method's mean error, and its root-mean-square error in a change, were: density 3% low and 4% (32 cases, and 1 with no value); Young's modulus 14% low and 20% (32 cases); index 7% high and 11% (18 cases); dielectric constant κ 4% high and 24% (8 cases, and 2 with no value); Tauc gap 22% low and 29% (27 cases). Over amorphous materials of all sorts, they were 1% high and 2% for 50 bond lengths, and 1% high and 13% for 53 coordination numbers. Between like materials the Tauc gap did no better than predicting no change. There were too few cases to judge dielectric constant κ. No formation energy or thermal conductivity was compared.", "properties": {"density": {"bar": "met", "least_change_taken_as_resolved": "10%"}, "Young's modulus": {"bar": "missed, with an error in a change of 20%, against a bar of 13% and 44% for predicting no change", "least_change_taken_as_resolved": "22%"}, "refractive index": {"bar": "missed, with an error in a change of 11%, against a bar of 3.5% and 22% for predicting no change", "least_change_taken_as_resolved": "13%"}, "mean bond length": {"bar": "missed, with an error in a change of 2.7% among films, against a bar of 2% and 22% for predicting no change", "least_change_taken_as_resolved": "4%"}, "mean coordination number": {"bar": "missed, with an error in a change of 13% (15% among films), against a bar of 10% and 69% for predicting no change", "least_change_taken_as_resolved": "17%"}}, "failed": {"Tauc gap, between like materials": "an error in a change of 29%, against a bar of 9% and 24% for predicting no change"}}, "atoms_in_the_cell": {"As": 8, "Ge": 20, "Se": 29, "Te": 44}, "density_g_per_cm3": 4.776, "youngs_modulus_gpa": 14.801, "mean_coordination": 2.535, "mean_bond_length_angstrom": 2.553, "formation_energy_ev_per_atom": -0.033, "static_dielectric_constant": 14.28, "refractive_index": 3.207, "tauc_gap_ev": 1.086, "bulk_modulus_gpa": 11.994, "shear_modulus_gpa": 5.718, "electronic_dielectric_constant": 9.401, "hse06_gap_between_levels_at_gamma_ev": 1.196, "failures": [], "structure_from_the_learned_potential": {"cubic_cell_side_angstrom": 14.962, "positions_angstrom": {"As": [[14.158, 10.729, 12.31], [2.129, 3.717, 8.994], [10.157, 10.705, 9.188], [10.363, 14.363, 9.272], [14.133, 13.478, 3.919], [10.21, 4.499, 8.007], [12.032, 2.402, 11.924], [8.34, 2.58, 10.464]], "Ge": [[0.751, 9.744, 9.561], [8.317, 6.967, 6.143], [4.991, 4.62, 13.079], [2.253, 13.714, 5.734], [8.483, 6.555, 2.48], [0.013, 7.679, 6.7], [11.074, 9.224, 0.783], [5.196, 7.089, 0.449], [11.677, 0.928, 3.823], [5.266, 0.958, 13.611], [2.165, 5.209, 0.397], [8.389, 10.592, 5.836], [0.793, 0.353, 8.47], [2.452, 7.542, 7.223], [2.246, 7.048, 3.854], [7.832, 3.808, 7.56], [8.152, 3.101, 12.892], [11.321, 12.744, 2.318], [5.535, 12.725, 5.362], [10.502, 3.533, 2.703]], "Se": [[2.957, 9.193, 8.86], [5.275, 14.766, 4.201], [0.272, 13.508, 7.011], [3.559, 8.401, 5.304], [6.926, 5.105, 5.775], [10.602, 2.701, 4.97], [13.499, 4.455, 0.432], [9.908, 7.068, 4.324], [9.627, 6.829, 8.076], [8.346, 4.215, 2.021], [4.49, 4.499, 0.482], [3.717, 12.232, 6.794], [1.344, 5.187, 13.244], [7.262, 5.272, 13.23], [13.482, 13.378, 1.576], [7.467, 12.585, 6.76], [10.111, 4.327, 10.38], [14.023, 0.936, 4.176], [13.861, 0.582, 9.907], [4.612, 2.559, 11.981], [9.214, 7.735, 0.494], [6.564, 4.152, 9.535], [11.073, 1.509, 1.598], [11.679, 12.441, 9.87], [7.404, 1.489, 14.475], [14.309, 9.777, 7.618], [0.459, 11.862, 10.583], [10.741, 13.788, 4.39], [6.978, 8.854, 6.644]], "Te": [[13.425, 8.344, 0.036], [3.464, 1.122, 5.588], [5.361, 13.659, 12.29], [5.509, 9.968, 10.782], [11.939, 8.963, 10.071], [5.478, 10.932, 3.514], [10.83, 10.427, 6.653], [12.907, 13.558, 13.203], [0.721, 11.021, 14.497], [11.463, 10.251, 3.144], [10.404, 8.04, 12.192], [3.709, 5.302, 7.638], [4.319, 11.583, 14.815], [0.154, 8.28, 11.62], [2.807, 14.784, 9.968], [13.604, 5.634, 7.494], [1.69, 13.148, 3.274], [0.93, 2.493, 6.979], [10.254, 0.482, 11.731], [6.052, 7.296, 10.27], [6.63, 10.096, 14.945], [7.675, 1.342, 6.783], [3.655, 0.752, 0.645], [12.317, 5.366, 2.465], [2.808, 4.521, 4.183], [5.303, 0.742, 8.216], [1.816, 14.266, 14.102], [0.049, 5.162, 9.784], [7.668, 10.511, 12.386], [14.74, 7.872, 4.141], [13.605, 1.177, 13.808], [2.858, 9.893, 13.131], [6.058, 7.227, 2.959], [10.545, 3.537, 13.815], [8.225, 10.747, 3.261], [3.714, 6.377, 11.678], [9.519, 13.129, 0.539], [10.551, 11.072, 13.944], [12.081, 0.918, 8.029], [12.301, 6.3, 13.503], [1.068, 1.092, 12.097], [0.905, 3.9, 2.227], [2.594, 7.749, 1.315], [6.97, 14.673, 10.313]]}}, "structure_relaxed_by_dft": {"cubic_cell_side_angstrom": 15.127, "positions_angstrom": {"As": [[13.635, 10.487, 11.817], [2.429, 3.592, 9.191], [10.295, 11.201, 9.173], [10.7, 14.804, 9.318], [14.178, 13.849, 4.133], [10.499, 4.296, 8.062], [12.22, 2.426, 12.061], [8.568, 2.594, 10.604]], "Ge": [[0.58, 9.377, 9.507], [8.592, 6.908, 6.129], [5.131, 4.712, 13.112], [2.231, 13.868, 5.833], [8.607, 6.759, 2.378], [0.058, 7.324, 6.635], [11.06, 9.568, 0.778], [5.331, 7.317, 0.394], [11.697, 1.111, 3.901], [5.458, 1.109, 13.794], [2.341, 5.123, 0.338], [8.365, 10.597, 5.916], [1.039, 0.096, 8.792], [2.475, 7.274, 7.238], [2.346, 6.955, 3.814], [8.088, 3.708, 7.642], [8.358, 3.258, 12.991], [11.302, 13.089, 2.434], [5.474, 12.663, 5.522], [10.61, 3.716, 2.642]], "Se": [[2.834, 8.805, 9.039], [5.231, 14.656, 4.257], [0.254, 13.682, 7.147], [3.636, 8.22, 5.37], [7.248, 4.991, 5.815], [10.56, 2.92, 4.933], [13.653, 4.839, 0.396], [10.048, 7.184, 4.226], [10.235, 6.686, 7.818], [8.545, 4.441, 1.768], [4.727, 4.625, 0.374], [3.576, 12.253, 6.877], [1.43, 5.01, 13.397], [7.409, 5.432, 13.197], [13.483, 13.774, 1.8], [7.323, 12.44, 7.018], [10.407, 4.329, 10.486], [14.012, 1.138, 4.452], [14.306, 0.422, 10.268], [4.785, 2.619, 12.075], [9.158, 8.143, 0.476], [6.849, 4.065, 9.629], [11.235, 1.659, 1.621], [12.048, 12.812, 9.555], [7.617, 1.698, 14.617], [14.412, 9.398, 7.511], [0.121, 11.566, 10.339], [10.718, 14.145, 4.499], [7.17, 8.698, 6.753]], "Te": [[13.404, 8.617, 0.19], [3.644, 0.985, 5.758], [5.711, 13.874, 12.676], [5.415, 10.125, 10.864], [11.856, 9.191, 10.049], [5.411, 10.759, 3.792], [10.847, 10.601, 6.659], [13.205, 13.76, 13.367], [15.073, 11.761, 14.315], [11.441, 10.575, 3.159], [10.41, 8.457, 12.265], [3.907, 5.145, 7.667], [4.001, 12.289, 15.045], [14.855, 8.119, 11.628], [3.037, 14.546, 10.291], [13.931, 5.277, 7.636], [1.538, 13.465, 3.369], [1.152, 2.26, 7.318], [10.564, 0.377, 11.929], [5.955, 7.481, 10.358], [6.029, 10.353, 0.148], [7.87, 1.216, 6.919], [3.833, 1.339, 0.698], [12.522, 5.451, 2.58], [2.852, 4.419, 4.172], [5.594, 0.51, 8.41], [1.966, 14.746, 14.825], [0.379, 5.156, 9.868], [7.293, 10.554, 12.8], [14.989, 7.691, 4.081], [13.904, 1.258, 13.996], [2.342, 11.273, 12.999], [6.153, 7.236, 2.956], [10.788, 3.635, 13.936], [8.14, 10.882, 3.351], [3.729, 6.443, 11.79], [9.546, 13.456, 0.603], [10.434, 11.37, 14.083], [12.578, 1.226, 8.422], [12.303, 6.5, 13.865], [1.276, 0.788, 12.339], [1.095, 3.768, 2.173], [2.682, 7.708, 1.261], [7.295, 14.793, 10.585]]}}, "run_times": ["melt and quench on a learned NEP in LAMMPS, and an anneal on PET-MAD-S 1.6, 6 runs (99 to 101 atoms): 894 to 1,265 s each on 4 vCPUs (AMD EPYC).", "r²SCAN+rVV10 relaxation in VASP, 6 runs (99 to 101 atoms): 772 to 1,892 s each on 16 vCPUs (AMD EPYC, Intel Xeon).", "r²SCAN response to a field in VASP, 4 runs (99 to 101 atoms): 2,836 to 3,183 s each on 16 vCPUs (AMD EPYC).", "r²SCAN+rVV10 force constants in VASP, 4 runs (99 to 101 atoms): 518 to 872 s each on 16 vCPUs (AMD EPYC, Intel Xeon).", "r²SCAN+rVV10 elastic constants in VASP, 6 runs (99 to 101 atoms): 1,034 to 1,313 s each on 16 vCPUs (AMD EPYC, Intel Xeon).", "HSE06 levels in VASP, 4 runs (99 to 101 atoms): 154 to 253 s each on 16 vCPUs (AMD EPYC, Intel Xeon).", "r²SCAN optical spectrum in VASP, 4 runs (99 to 101 atoms): 630 to 1,113 s each on 16 vCPUs (AMD EPYC)."]}